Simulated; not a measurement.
{"formula": "RbCaGaF6", "space_group": "Imma", "property": "refractive index and optical absorption", "method": {"name": "r²SCAN by independent particles, moved to HSE06's gap, without excitons, local fields, phonons or spin–orbit coupling", "program": "dft", "known_error": "In our tests on 54 crystals with direct gaps over 1.2 eV, it missed the refractive index measured below the gap by 3% on average, while Abbe numbers were about a quarter too high, and absorption near the edge was often only half the measured."}, "notes": ["The onsets rest on HSE06's gap, which is too narrow in such halides, and leave out excitons, which lower a real edge and so take back part of that error. In our tests on five, that gap lay from 1.5 eV under the measured edge of absorption to 0.3 above it.", "The remaining notes are on the crystal's structure and ground state.", "The gap of a halide in r²SCAN is typically 25 to 35% too narrow, by our tests."], "structure": {"cell": {"a": 7.373, "b": 7.576, "c": 9.97}, "sites": [["Rb", "4e", 0, 0.25, 0.5989], ["Ca", "4a", 0, 0, 0], ["Ga", "4c", 0.25, 0.25, 0.25], ["F", "4e", 0, 0.25, 0.197], ["F", "4e", 0, 0.25, 0.8891], ["F", "16j", 0.2261, 0.0758, 0.3813]], "relaxed_in": "r²SCAN", "starting_structure": "a calculated one from the Alexandria database"}, "values": {"refractive_index_at_long_wavelengths": 1.42, "electronic_permittivity": 2.03, "refractive_index_at_589_nm": 1.43, "refractive_index_at_589_nm_by_polarisation": {"along a": 1.43, "along b": 1.44, "along c": 1.43}, "birefringence_at_long_wavelengths": 0.009, "birefringence_at_589_nm": 0.01, "abbe_number": 100, "onset_of_direct_absorption_at_1_per_μm_eV": 8.59, "onset_above_band_gap_eV": 0.31, "onset_of_direct_absorption_at_10_per_μm_eV": 9.28, "direct_absorption_at_589_nm_per_μm": 0, "efficiency_of_an_ideal_solar_cell_0.5_μm_thick_by_direct_absorption_percent": 0.0}, "ground_state": {"method": "r²SCAN", "program": "dft", "energy_above_hull_meV_per_atom": 28, "magnetic_order": "none"}, "notes_on_the_results": {"notes": ["Every transition is moved up by 1.37 eV, which makes the least direct gap 8.28 eV, as in HSE06. That is also its band gap.", "The transition across r²SCAN's least direct gap, at Γ, is forbidden or nearly so: its Kane energy 2|p|²/m is under 0.01 eV. The first transition at that point whose mean Kane energy is 1 eV or more lies 0.29 eV higher.", "Direct absorption that is under 1 per μm, but can still matter in a thick piece, begins at the least direct gap of 8.28 eV.", "The polarisations' onsets lie close together: their spread, from where one reaches 1 per μm to where all do, is 0.01 eV.", "Up to 15 eV, the mean ε₂, smoothed by 0.1 eV, has peaks of 1.9 at 11.8 eV, 1.6 at 12.9 eV and 1.7 at 14.1 eV."]}, "run_times": {"this_property": ["HSE06 single point with band energies (18 atoms, 3×3×3 k-mesh, bands at 6 k-points): 11 s on 16 vCPUs (AMD EPYC).", "r²SCAN single point with independent-particle optics (18 atoms, 4×4×4 k-mesh, 151 bands, k·p interpolation between the k-points): 3.0 min on 4 vCPUs (Intel Xeon).", "r²SCAN single point with independent-particle optics (18 atoms, 4×4×4 k-mesh, 1 k-point for the optics, 53 empty bands): 50 s on 4 vCPUs (Intel Xeon).", "Together these used 18 vCPU-minutes."]}}